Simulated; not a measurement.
{"formula": "BaGe2As2", "space_group": "P4_2mc", "property": "lattice thermal conductivity", "of": {"temperature_K": 600}, "method": {"name": "the phonons' Boltzmann equation with three-phonon, four-phonon and isotope scattering, and wave-like tunnelling between branches, on forces from r²SCAN+rVV10", "program": "The DFT code, phono3py 4.13 and FourPhonon 1.3, with our own scripts for the force constants", "known_error": "In our test of r²SCAN near 300 K on 44 crystals that are bonded in three dimensions, it lay typically 13% above single crystals' measured values and 50% above polycrystals', and one in ten was off by a factor of 2."}, "notes": ["The conductivity is a mean over directions, for the perfect lattice as it is at 0 K, whether or not that survives to this temperature.", "The force constants were fitted to the forces in 70 randomly displaced supercells, with Born charges found by perturbation theory with r²SCAN.", "The strongest bonds set the cubic forces' share, which says little of a loosely held atom.", "The carriers' medians are weighted by the heat that each mode carries, and that of the free path needn't be the product of the other two. These medians follow whichever modes still carry the heat, so more scattering can raise them.", "Branches are counted from the lowest at each wavevector.", "The phonons' mesh has 343 wavevectors, and a listed mode's share of the heat is that of all its equivalent wavevectors together. The modes nearest Γ also stand for the longer waves that the mesh misses, so their shares, and those of the lowest frequencies, depend on the mesh.", "Tunnelling between branches is in the conductivity, and is left out of the shares of the heat and of the medians.", "An element's sites are numbered in the order in which the structure lists them.", "Wavevectors q are in the reciprocal axes of the conventional cell."], "caution": "The crystal's structure or ground state is in some doubt; see the notes after the results.", "values": {"conductivity_W_per_m_K": 0.9, "conductivity_by_axis_W_per_m_K": {"a": 0.9, "b": 0.9, "c": 0.9}, "isotopically_pure_conductivity_W_per_m_K": 0.9, "conductivity_in_100_nm_grains_W_per_m_K": 0.66, "conductivity_by_axis_within_one_100_nm_grain_W_per_m_K": {"a": 0.67, "b": 0.67, "c": 0.64}, "frequency_below_which_heat_is_carried_in_100_nm_grains_cm-1": {"50%": 34, "90%": 95}, "percent_of_heat_by_the_lowest_three_branches_in_100_nm_grains": 71, "lattice_thermal_diffusivity_mm2_per_s": 0.58, "isochoric_heat_capacity_MJ_per_m3_K": 1.54, "heat_carriers": {"median_free_path_nm": 28, "median_speed_km_per_s": 2.2, "median_lifetime_ps": 12, "percent_of_heat_capacity_that_carries_half_the_heat": 0.28}, "frequency_below_which_heat_is_carried_cm-1": {"50%": 27, "90%": 82}, "percent_of_heat_by_frequency_cm-1": {"0 to 20": 21, "20 to 40": 51, "40 to 60": 13, "60 to 80": 5, "80 to 100": 4, "100 to 120": 2, "over 120": 4}, "percent_of_heat_by_branch": {"1": 16, "2": 37, "3": 27, "4": 1, "5": 1, "6": 2, "7 to 60": 16}, "modes_that_carry_the_most_heat": [{"branch": 2, "at": "q = (1/7, 0, 1/7)", "equivalent_wavevectors": 8, "frequency_cm-1": 20, "speed_km_per_s": 2.3, "lifetime_ps": 67, "percent_of_heat": 13.5}, {"branch": 3, "at": "q = (1/7, 0, 0)", "equivalent_wavevectors": 4, "frequency_cm-1": 26, "speed_km_per_s": 4.2, "lifetime_ps": 27, "percent_of_heat": 11.5}, {"branch": 3, "at": "q = (0, 0, 1/7)", "equivalent_wavevectors": 2, "frequency_cm-1": 23, "speed_km_per_s": 4.0, "lifetime_ps": 37, "percent_of_heat": 6.3}, {"branch": 2, "at": "q = (1/7, 1/7, 0)", "equivalent_wavevectors": 4, "frequency_cm-1": 23, "speed_km_per_s": 2.4, "lifetime_ps": 48, "percent_of_heat": 5.8}, {"branch": 3, "at": "q = (1/7, 0, 1/7)", "equivalent_wavevectors": 8, "frequency_cm-1": 34, "speed_km_per_s": 4.0, "lifetime_ps": 7.0, "percent_of_heat": 4.3}, {"branch": 2, "at": "q = (1/7, 1/7, 1/7)", "equivalent_wavevectors": 8, "frequency_cm-1": 27, "speed_km_per_s": 2.3, "lifetime_ps": 15, "percent_of_heat": 2.8}, {"branch": 1, "at": "q = (1/7, 1/7, 1/7)", "equivalent_wavevectors": 8, "frequency_cm-1": 23, "speed_km_per_s": 2.1, "lifetime_ps": 14, "percent_of_heat": 2.2}, {"branch": 3, "at": "q = (1/7, 1/7, 1/7)", "equivalent_wavevectors": 8, "frequency_cm-1": 40, "speed_km_per_s": 3.4, "lifetime_ps": 4.5, "percent_of_heat": 1.9}], "heat_capacity_weighted_anharmonic_linewidth_percent_of_frequency": 3.3, "cubic_forces_at_classical_thermal_displacements_percent_of_harmonic": 27, "four_phonon_percent_of_heat_carrying_phonons_scattering": 13, "tunnelling_percent_of_conductivity": 19}, "structure": {"cell": {"a": 7.815, "c": 8.663}, "sites": [["Ba", "2a", 0, 0, 0], ["Ba", "2c", 0, 0.5, 0.023], ["Ge", "4e", 0.1633, 0.5, 0.6076], ["Ge", "4e", 0.3346, 0.5, 0.3673], ["As", "8f", 0.2307, 0.2457, 0.7555]], "relaxed_in": "r²SCAN+rVV10", "starting_structure": "a measured one from the Crystallography Open Database"}, "ground_state": {"method": "r²SCAN+rVV10", "program": "dft", "energy_above_hull_meV_per_atom": 0, "magnetic_order": "none"}, "notes_on_the_results": {"notes": ["The conductivity would be 13% higher without four-phonon scattering, and unchanged in the relaxation-time approximation.", "Our own correction for the longest sound waves, which phono3py's mesh samples poorly, gives 17% of the conductivity.", "The grains' walls are taken to scatter every phonon. The conductivity in grains includes 0.17 W/(m K) of tunnelling, which was calculated again with the walls' scattering added to the modes' widths. The values by axis within one grain include tunnelling.", "Tunnelling isn't calculated again for the mean values without four-phonon scattering and with one isotope of each element, but is held at 0.17 W/(m K).", "By the fitted force constants, the lowest optical mode at Γ is 50 cm⁻¹, moving the atoms mostly perpendicular to c, with 96% of its kinetic energy on Ba (50% on Ba2 and 46% on Ba1); and the lowest mode of the waves that double the cell, at X, is 38 cm⁻¹, moving the atoms mostly perpendicular to c, with 37% of its kinetic energy on Ba (37% on Ba2), 36% on Ge (20% on Ge2 and 16% on Ge1) and 27% on As. Under 40 cm⁻¹ the fit can be off by tens of cm⁻¹, and can hide a weak instability. A mode can be low because its atoms are heavy, so these shares needn't show which atom is held most loosely.", "A separate calculation of its harmonic spectrum, by frozen waves, found no imaginary mode at its own wavevectors.", "The remaining notes are on the crystal's structure and ground state.", "In r²SCAN+rVV10, a gap as narrow as this crystal's is often half the real one, or less."]}, "run_times": {"this_property": ["Drawing of randomly displaced supercells: 1 s on 4 vCPUs (Intel Xeon).", "r²SCAN+rVV10 single point, 74 runs: from 29 s (60 atoms, 12 k-points) to 2.5 min (100 atoms, 18 k-points) on 16 vCPUs, summing to 1.7 h.", "r²SCAN DFPT permittivity and Born charges with their ground state (20 atoms, 5×5×5 k-mesh, further k-points of its own for the field's response): 3.7 min on 16 vCPUs (AMD EPYC).", "phono3py and FourPhonon, phonon Boltzmann transport with three-phonon scattering and randomly sampled four-phonon processes, after a fit of force constants to given forces (20 atoms, 343 three-phonon q-points): 2.7 min on 16 vCPUs (AMD EPYC).", "Together these used 30 vCPU-hours."]}}